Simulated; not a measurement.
{"formula": "LaYbO3", "space_group": "Pnma", "property": "refractive index and optical absorption", "method": {"name": "r²SCAN by independent particles, moved to HSE06's gap, without excitons, local fields, phonons or spin–orbit coupling", "program": "dft", "known_error": "We have no test on compounds of ytterbium, and in our tests on 54 other crystals with direct gaps over 1.2 eV, it missed the refractive index measured below the gap by 3% on average."}, "notes": ["Spin–orbit coupling, which is left out, splits a partly filled f shell, and may change the gap and this spectrum markedly.", "The onsets share the error of HSE06's gap. We have no test on such magnets, and in our tests on 44 magnetic insulators of 3d metals HSE06 missed the measured gap by 0.7 eV on average.", "The remaining notes are on the crystal's structure and ground state.", "r²SCAN binds trivalent Yb too weakly, by about 0.6 eV for each Yb atom beyond its usual error, and divalent YbCl₂ by 0.4, in our tests against measurement. It also puts Yb's filled 4f levels too high, which narrows the gap of a compound of divalent Yb or closes it.", "Beside the open 4f shell of trivalent Ce, Eu or Yb, the gap in r²SCAN usually opens at the 4f levels, and was 4 to 8 times too narrow in our tests on five oxides.", "With spin–orbit coupling a gap in r²SCAN is usually too narrow, so it needn't be nearer the real one than the gap without.", "r²SCAN can choose the wrong magnetic order, or give one to a crystal that really has none."], "caution": "Some of these results are doubtful; see the notes after them.", "values": {"refractive_index_at_long_wavelengths": 1.87, "electronic_permittivity": 3.5, "refractive_index_at_589_nm": 1.89, "refractive_index_at_589_nm_by_polarisation": {"along a": 1.9, "along b": 1.86, "along c": 1.91}, "birefringence_at_long_wavelengths": 0.041, "birefringence_at_589_nm": 0.043, "abbe_number": 66, "onset_of_direct_absorption_at_1_per_μm_eV": 5.18, "onset_above_band_gap_eV": 0.19, "onset_of_direct_absorption_at_10_per_μm_eV": 5.29, "direct_absorption_at_589_nm_per_μm": 0, "efficiency_of_an_ideal_solar_cell_0.5_μm_thick_by_direct_absorption_percent": 0.0}, "structure": {"cell": {"a": 6.015, "b": 8.406, "c": 5.835}, "sites": [["La", "4c", 0.0491, 0.25, 0.4845], ["Yb", "4a", 0, 0, 0], ["O", "4c", 0.4452, 0.25, 0.6225], ["O", "8d", 0.1975, 0.5658, 0.6966]], "relaxed_in": "r²SCAN", "starting_structure": "a calculated one from the Materials Project"}, "ground_state": {"method": "r²SCAN", "program": "dft", "energy_above_hull_meV_per_atom": 0, "magnetic_order": "ferromagnetic", "kind_of_order_is_decided_in_this_method": false}, "notes_on_the_results": {"notes": ["The shift to HSE06's gap, of 4.29 eV, is probably set by d or f levels. It would then be false for the other transitions, and this spectrum far from the real one.", "Every transition is moved up by 4.29 eV, which makes the least direct gap 5.01 eV, as in HSE06. The band gap in HSE06 is 4.99 eV, and without phonons nothing is absorbed between the two.", "The transition across r²SCAN's least direct gap, at Γ, is forbidden or nearly so: its Kane energy 2|p|²/m is under 0.01 eV. No transition at that point up to 3.0 eV higher has a mean Kane energy of 1 eV.", "The polarisations' onsets lie close together: their spread, from where one reaches 1 per μm to where all do, is 0.05 eV.", "Up to 12 eV, the mean ε₂, smoothed, has peaks of 1.0 at 5.4 eV, 0.56 at 6.3 eV and 0.47 at 7.7 eV.", "The shift exceeds the gap that it corrects, so the strength of the absorption near the edge is uncertain. Where that absorption is strong, the index is uncertain too, even at long wavelengths. In a magnet one shift for all transitions is crude, and those within an ion's own shell, which colour many such crystals, are missing. r²SCAN misplaces the f levels of La and Yb, so the transitions from or to them are unreliable.", "The remaining notes are on the crystal's structure and ground state.", "The crystal's relaxation began in space group Pna2_1 with 20 atoms in the primitive cell, and ended within 0.03 Å of the higher symmetry of space group Pnma.", "The magnetic order is undecided, since the lowest states are too close to rank with confidence.", "The gap depends on the order: in r²SCAN and on the same k-points, another state, with opposed spins and no net moment, has a gap that is 0.10 eV wider."]}, "run_times": {"this_property": ["HSE06 single point with band energies (20 atoms, 24 k-points, bands at 6 k-points, spin-polarised): 15 min on 16 vCPUs (AMD EPYC).", "r²SCAN single point with independent-particle optics, 2 runs (20 atoms, 144 k-points, spin-polarised): 5.7 min (1 k-point for the optics, 95 empty bands) and 27 min (131 empty bands) on 16 vCPUs (AMD EPYC).", "Together these used 13 vCPU-hours."]}}